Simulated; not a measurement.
{"formula": "Sr2Cu3O5", "space_group": "Cmmm", "property": "core-level shift in X-ray photoemission", "of": {"line": "O 1s", "reference": "IrO₂, in space group 136"}, "method": {"name": "r²SCAN without spin–orbit coupling, with a core electron taken out of one atom in a supercell of 80 atoms, and the valence electrons relaxed (ΔSCF). Our own script subtracts the reference crystal's result", "program": "VASP 6.6.1, with our DFT code and pydefect 0.10.1 for a charged supercell's images", "known_error": "Our only tests on magnets were ten lines of Fe, Co, Ni, NiO, Co₃Sn₂S₂, CuBi₂O₄ and VN (to which r²SCAN gives moments), of which divalent Cu's lay 1.5 eV below the measured one, and the others from 0.7 below to 0.4 above, while in ionic oxides without moments most lines were about 1 eV too high."}, "notes": ["The spins were started in the crystal's antiferromagnetic order. The reference, IrO₂, is calculated with no moments allowed, so any shift includes what the moments themselves do.", "The hole leaves the supercell charged. The screening part includes a correction of +0.28 eV for its periodic images, with the electrons' permittivity of 3.8 to 11.9 that our DFT code gives in PBEsol+U.", "Counted from the valence band's top, as the known error's measurements of such crystals are too, a shift tells as much of that top as of the atom's charge. Counted from the Fermi level, as most spectra are, the line would lie higher by up to that top's real distance from the conduction band. The top is r²SCAN's, whose error differs between kinds of state, so a small shift between two crystals with unlike tops may be the functional's.", "The sites of O are numbered as the structure lists them, and a value without a site is the mean over its atoms.", "A positive shift is a higher binding energy than the reference's. The initial-state part is from the level's depth in the ground state, and the screening part is positive where the hole is screened less well than in the reference. Satellites, vibrations and surfaces are left out.", "The level's depth is from the crystal's own cell, and the screening part from two runs of the supercell with the same settings, with the hole and without. There the hole's atom is a species of its own, and the others may have softer PAW files.", "The reference was calculated at its measured structure.", "The remaining notes are on the crystal's structure and ground state.", "r²SCAN can choose the wrong magnetic order, or give one to a crystal that really has none."], "caution": "The crystal's structure or ground state is in some doubt; see the notes after the results.", "values": {"binding_energy_from_the_valence_band_top_eV": 528.67, "binding_energy_shift_eV": -1.33, "initial_state_part_eV": -2.12, "screening_part_eV": 0.8, "binding_energy_from_the_valence_band_top_by_site_eV": {"O1": 528.44, "O2": 528.82, "O3": 528.64}, "binding_energy_shift_by_site_eV": {"O1": -1.56, "O2": -1.18, "O3": -1.36}, "initial_state_part_by_site_eV": {"O1": -2.39, "O2": -1.82, "O3": -2.3}, "screening_part_by_site_eV": {"O1": 0.82, "O2": 0.65, "O3": 0.94}, "counted_from": "the valence band's top", "reference_counted_from": "the Fermi level"}, "structure": {"cell": {"a": 3.916, "b": 19.346, "c": 3.473}, "sites": [["Sr", "4i", 0, 0.1017, 0], ["Cu", "2c", 0.5, 0, 0.5], ["Cu", "4j", 0, 0.3009, 0.5], ["O", "2d", 0, 0, 0.5], ["O", "4j", 0, 0.203, 0.5], ["O", "4j", 0, 0.3998, 0.5]], "relaxed_in": "r²SCAN", "starting_structure": "a calculated one from the Materials Project"}, "ground_state": {"method": "r²SCAN", "program": "our DFT code", "energy_above_hull_meV_per_atom": 7, "magnetic_order": "antiferromagnetic"}, "notes_on_the_results": {"notes": ["The remaining notes are on the crystal's structure and ground state.", "Learned potentials relaxed some other structures of this formula and put them higher, and DFT didn't calculate them, so one may still be lower.", "Without a U, the gap in r²SCAN of a compound with moments on an open d shell can be several times too narrow."]}, "run_times": {"this_property": ["Our DFT code, PBEsol+U DFPT permittivity and Born charges with their ground state (20 atoms, 120 k-points, further k-points of its own for the field's response, spin-polarised): 2.0 min on 16 vCPUs (AMD EPYC).", "pydefect, image-charge correction: 2 s on 4 vCPUs (AMD EPYC).", "Its runs, timed or not, include those on its reference."]}}